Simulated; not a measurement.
{"formula": "Cu2MgO4", "space_group": "I4_1/a", "property": "point defect", "of": {"defect": "Cl on O's site"}, "method": {"name": "r²SCAN supercell at one k-point, searched from several starting structures in PBEsol, relaxed in VASP, given its energies by single points in our DFT code, corrected for its size, and set against HSE06's band edges", "program": "VASP 6.6.1 for the supercells' structures, with our DFT code for their energies, our DFT code for the band edges and the permittivity, and pydefect 0.10.1 for the correction", "known_error": "Twenty donors' levels were 0.15 eV from measured ones on average, but the seven deeper than 0.1 eV were 0.4 off and the worst 1.4; formation energies were 0.5 eV off for Schottky and Frenkel pairs, nearly all in halides, and a like calculation of neutral oxygen vacancies was 0.8 eV off. All those tests but the oxygen vacancies' had VASP's energies for the supercells, and not our DFT code's. The cells weren't relaxed again in our DFT code, which would usually change the energies only slightly."}, "notes": ["Charges from +1 to −1 were calculated, in a supercell of 84 atoms whose images lie 9.7 Å apart. There, at one mean-value k-point, away from Γ, VASP relaxed ten defect structures with PBEsol, and then, with r²SCAN, the best at each charge that the defect held. A relaxation stops, often at its first step in the second functional, once it is predicted to gain under 4 meV more in the first or 8 meV in the second, and that gain is counted. One that runs out of steps may have up to 50 meV left. The size correction (after Kumagai and Oba) uses a static permittivity of 11 to 24 by axis.", "Only the nearest neighbours are listed, so longer bonds may be left out.", "The remaining notes are on the crystal's structure and ground state.", "In our tests on oxides and fluorides of Cu or Ag that is beyond divalent, the gap in r²SCAN was typically 45 to 65% narrower than HSE06's, which may itself be too wide."], "caution": "Some of these results are doubtful; see the notes after them.", "structure": {"origin_choice": 2, "cell": {"a": 5.368, "c": 9.313}, "sites": [["Cu", "8c", 0, 0, 0], ["Mg", "4b", 0, 0.25, 0.625], ["O", "16f", 0.1569, 0.0468, 0.8272]], "relaxed_in": "r²SCAN", "starting_structure": "a calculated one from the Alexandria database"}, "values": {"host_band_gap_eV": 2.12, "stable_charges": [1, 0], "further_charges_may_be_stable": true, "transition_levels": [{"charges": "+1/0", "above_valence_band_eV": 2.0, "below_conduction_band_eV": 0.12, "kind": "shallow donor"}], "formation_energy_with_fermi_level_at_valence_band_top_eV": {"+1": 1.74, "0": 3.74}, "formation_energy_with_fermi_level_in_mid_gap_eV": 2.8, "growth_for_these_energies": {"chemical_potentials_from_elements_at_0_K_eV": {"Cl": -1.64, "O": 0.0}, "in_equilibrium_with": ["the phases into which the crystal would decompose, in its place", "solid Cu₃O₄ (structure by analogy)", "solid MgO from the Materials Project", "solid Cu₆MgO₈Cl (structure by analogy)"]}}, "ground_state": {"method": "r²SCAN", "program": "our DFT code", "energy_above_hull_meV_per_atom": 12, "magnetic_order": "none"}, "notes_on_the_results": {"notes": ["Aligned by the mean electrostatic potential, HSE06's valence-band top lies 0.93 eV below r²SCAN's, and its conduction-band bottom 0.33 eV above r²SCAN's, whose gap is 0.86 eV with the supercell's settings. Unless it is said below, a deep level stays put while those edges move, so its depth changes by that edge's shift.", "The formation energies and levels are from single points in our DFT code with r²SCAN, at the same k-point, on the structures that VASP relaxed: the perfect cell's and the defect's at a charge of +1. The elements' energies are our DFT code's too, as the chemical potentials are. The structures, the spins, the orbitals that decide which states count and the band masses are VASP's. So are r²SCAN's own gap and band edges above.", "The level (+1/0) is shallow: no deeper state of its electron was found by a search that began in PBEsol, and a hydrogen-like model with a calculated band mass of 1.9 free-electron masses binds it by roughly 0.12 eV.", "At a charge of +1, it has 2 Cu at 2.12 Å, 2 Mg at 2.47 to 2.54 Å and 1 O at 2.56 Å, where O had 2 Cu at 1.83 Å, 2 Mg at 2.19 to 2.33 Å and 1 O at 2.46 Å.", "By these energies the crystal can't form from O₂ at 1000 K and 1 bar (−1.10 eV for O), so, of the growths that its competing phases allow, the one that needs the least of that gas is taken, whether or not it is the best. These energies put the crystal 10 meV per atom above its competing phases of other formulas, which is within the functional's error, so it is taken as level with them, which narrows the chemical potentials' range or fixes them.", "At a charge of −1 the extra electrons spread widely from each of the search's usual starting structures that settled in PBEsol, whose conduction band lies too low. So four distorted starting structures were relaxed again at a k-point where that band lies 0.20 eV higher. None gave a settled structure with those electrons localised in the gap. A DX centre isn't ruled out.", "The supercell's shape and volume were held, and the strain around this Cl reaches its images, so the formation energies may be too high or too low."]}, "run_times": {"this_property": ["Our DFT code, r²SCAN single point (14 atoms, 75 k-points): 3 s on 4 vCPUs (AMD EPYC).", "Our DFT code, HSE06 single point with band energies (14 atoms, 5×5×5 k-mesh, bands at 1 k-point): 47 s on 16 vCPUs (Intel Xeon).", "Our DFT code, r²SCAN single point with band energies (14 atoms, 128 k-points, bands at 4 k-points): 4 s on 4 vCPUs (AMD EPYC).", "Our DFT code, r²SCAN DFPT Γ-point phonons, permittivity and Born charges with their ground state (14 atoms, 6×6×6 k-mesh, further k-points of its own for the field's response): 47 s on 16 vCPUs (AMD EPYC).", "pydefect, finite-size charge corrections, 9 runs: 1 to 2 s each on 4 vCPUs, summing to 17 s.", "Our DFT code, r²SCAN single point, 2 runs (84 atoms, 1 k-point): 37 s and 43 s (charged cell) on 4 vCPUs (Intel Xeon).", "Its runs, timed or not, include those on the perfect crystal, and any on an element, but not those behind its hull of competing phases."]}}